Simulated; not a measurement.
{"formula": "Cu2VTe3", "space_group": "C2/m", "property": "plasma frequency and Fermi velocity", "method": {"name": "r²SCAN", "program": "The DFT code and BoltzTraP2 26.3.1", "known_error": "In our tests on 28 metals, its plasma frequencies missed the measured ones by 13% in the median and were mostly too high, most of all in the magnets Fe and FeSn, at 1.7 and 2.6 times the measured."}, "notes": ["BoltzTraP2 interpolated the bands from 557 irreducible k-points. The sums over the Fermi surface are at 300 K, without spin–orbit coupling. The plasma frequency is Drude's, unscreened. All electrons are taken to have one mean free path λ, which isn't calculated. Correlations that make electrons heavier are left out.", "These are the figures of the magnetic order that is given, and can change much with that order.", "The remaining notes are on the crystal's structure and ground state.", "r²SCAN can give a metal moments that are too large, or that the real one lacks, and can choose the wrong order."], "caution": "The crystal's structure or ground state is in some doubt; see the notes after the results.", "values": {"plasma_frequency_eV": 1.82, "rms_fermi_velocity_1e5_m_per_s": 3.17, "resistivity_times_mean_free_path_1e-16_ohm_m2": 50.0, "lowest_plasma_frequency_eV": 1.34, "highest_plasma_frequency_eV": 2.41, "resistivity_times_mean_free_path_along_best_axis_1e-16_ohm_m2": 29.4, "resistivity_times_mean_free_path_along_worst_axis_1e-16_ohm_m2": 89.3, "spin_polarisation_of_current_percent": -13}, "structure": {"cell": {"a": 19.845, "b": 3.979, "c": 7.095, "beta": 96.87}, "sites": [["Cu", "4i", 0.0448, 0, 0.1544], ["Cu", "4i", 0.2856, 0, 0.576], ["V", "4i", 0.3495, 0, 0.9426], ["Te", "4i", 0.0868, 0, 0.8342], ["Te", "4i", 0.2485, 0, 0.2102], ["Te", "4i", 0.4157, 0, 0.6361]], "relaxed_in": "r²SCAN", "starting_structure": "a calculated one from the Alexandria database"}, "ground_state": {"method": "r²SCAN", "program": "dft", "energy_above_hull_meV_per_atom": 35, "magnetic_order": "ferromagnetic", "kind_of_order_is_decided_in_this_method": false}, "notes_on_the_results": {"notes": ["The plasma frequency is 2.41 eV along b, 1.51 along c and 1.34 normal to the bc plane, with a root mean square of 1.82.", "The resistivity times λ is 29.4 × 10⁻¹⁶ Ω m² along b, 67.4 at 2° from c and 89.3 at 2° from the normal to the bc plane, with a harmonic mean of 50.0.", "The mean plasma frequency is 1.20 eV for the majority spin and 1.36 eV for the minority spin, which add in squares. In these sums the two spins have 0.14 and 0.16 states per eV and atom, with root-mean-square velocities of 3.06 and 3.26 × 10⁵ m/s. With one relaxation time, the current's spin polarisation is 13%, in favour of the minority spin.", "The remaining notes are on the crystal's structure and ground state.", "The magnetic order is undecided, since the lowest states are too close to rank with confidence."]}, "run_times": {"this_property": ["r²SCAN single point with band energies, 6 runs (12 atoms, 640 k-points, spin-polarised): from 53 s (bands at 320 k-points) to 1.9 min (bands at 279 k-points) on 16 vCPUs, summing to 7.8 min.", "BoltzTraP2, band interpolation and Boltzmann transport, 3 runs (12 atoms): from 3 s (13 bands, 82 irreducible k-points) to 5 s (14 bands, 557 irreducible k-points) on 4 vCPUs (AMD EPYC), summing to 13 s.", "Together these used 2.1 vCPU-hours."]}}